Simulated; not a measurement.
{"formula": "Mg4In2Ga", "space_group": "Cmcm", "property": "Bader charges", "method": {"name": "r²SCAN, with Bader's analysis of the density", "program": "our DFT code", "known_error": "In our tests on over 100 crystals, our DFT code's and VASP's mean charges of an element differed by 0.01 e in the median, and by about 0.3 e at most, in perchlorates, where our DFT code's match a calculation with all the electrons."}, "notes": ["A Bader charge is not an oxidation state: in a salt it's usually smaller, and in an alloy it also counts how the atoms share the space.", "Our own script averages the atoms' charges, and gives any maximum of the density on a bond between two like atoms of a non-metal or metalloid to those atoms.", "Electrons between the atoms, as in an electride, count as an atom's unless the density has a maximum there."], "caution": "The crystal's structure or ground state is in some doubt; see the notes after the results.", "structure": {"cell": {"a": 4.524, "b": 9.15, "c": 15.25}, "sites": [["Mg", "4a", 0, 0, 0], ["Mg", "4c", 0, 0.3162, 0.25], ["Mg", "8f", 0, 0.3825, 0.6465], ["In", "8f", 0, 0.3082, 0.0593], ["Ga", "4c", 0, 0.0046, 0.25]], "relaxed_in": "r²SCAN", "starting_structure": "a calculated one from the Alexandria database"}, "values": {"mean_charges_e": {"Mg": 1.42, "In": -1.72, "Ga": -2.24}, "mean_basin_volumes_Å3": {"Mg": 8.5, "In": 40.7, "Ga": 42.6}}, "ground_state": {"method": "r²SCAN", "program": "our DFT code", "energy_above_hull_meV_per_atom": 86, "magnetic_order": "none"}, "notes_on_the_results": {"notes": ["The remaining notes are on the crystal's structure and ground state.", "The crystal's relaxation moved far from the starting structure."]}, "run_times": {"this_property": ["Our DFT code, r²SCAN single point with Bader charges (14 atoms, 324 k-points): 24 s on 16 vCPUs (Intel Xeon)."]}}